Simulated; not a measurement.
{"formula": "CuAl2(P2O7)2", "space_group": "P2_1/c", "property": "electric field gradients and quadrupole couplings", "method": {"name": "r²SCAN+U (U = 3 eV on Cu)", "program": "dft", "known_error": "In our tests on 74 crystals, none a known magnet or with a U, 83 quadrupole couplings lay typically 10% from the measured ones, but small ones can be far off, and in four salts with nearly degenerate d orbitals Fe's Mössbauer splittings were mostly 1.6 to 3 times too large."}, "notes": ["The gradients are for atoms at rest. Vzz is the tensor's principal value of largest size. A coupling is the size of eQVzz/h, for the isotope's tabulated quadrupole moment Q (Stone, IAEA, INDC(NDS)-0833, 2021). A site's number counts its element's sites in the structure's order.", "The gradients are those of the magnetic state, whose order, uneven filling of the orbitals or slight distortion can give a site a gradient or an asymmetry that the structure's symmetry forbids. Where it makes a site's atoms differ, the largest is given. An NQR line leaves out the hyperfine field of that order, which would split it.", "The remaining notes are on the crystal's structure and ground state.", "In our tests on ten oxides and oxychlorides of divalent Cu, the gap in r²SCAN with a U missed measured ones by 0.4 eV on average, and was from 1.0 too narrow to 0.4 too wide.", "r²SCAN+U can choose the wrong magnetic order, or give one to a crystal that really has none."], "caution": "Some of these results are doubtful; see the notes after them.", "structure": {"cell": {"a": 6.464, "b": 5.048, "c": 16.336, "beta": 110.77}, "sites": [["Cu", "2a", 0, 0, 0], ["Al", "4e", 0.2105, 0.2458, 0.8824], ["P", "4e", 0.1145, 0.2477, 0.671], ["P", "4e", 0.4585, 0.2255, 0.5943], ["O", "4e", 0.0213, 0.5255, 0.8828], ["O", "4e", 0.0361, 0.5154, 0.622], ["O", "4e", 0.1288, 0.2319, 0.2635], ["O", "4e", 0.2585, 0.2094, 0.0097], ["O", "4e", 0.3615, 0.2228, 0.6719], ["O", "4e", 0.3691, 0.5634, 0.385], ["O", "4e", 0.4601, 0.0506, 0.4099]], "relaxed_in": "r²SCAN+U (U = 3 eV on Cu)", "starting_structure": "a guess, made by putting other elements into another crystal's structure, and relaxing or resizing it with learned potentials"}, "values": {"sites": {"Cu": {"Vzz_1e21_V_per_m2": -11.2, "asymmetry": 0.19, "Vzz_axis": "at 88° to its shortest bond (to O)", "isotope": "63Cu", "quadrupole_coupling_size_MHz": 59.5, "highest_NQR_line_MHz": 29.9}, "Al": {"Vzz_1e21_V_per_m2": 0.76, "asymmetry": 0.36, "isotope": "27Al", "quadrupole_coupling_size_MHz": 2.71, "highest_NQR_line_MHz": 0.792}, "P1": {"Vzz_1e21_V_per_m2": 4.56, "asymmetry": 0.66}, "P2": {"Vzz_1e21_V_per_m2": 4.63, "asymmetry": 0.69}, "O1": {"Vzz_1e21_V_per_m2": 10.2, "asymmetry": 0.19, "isotope": "17O", "quadrupole_coupling_size_MHz": 6.34, "highest_NQR_line_MHz": 1.89}, "O2": {"Vzz_1e21_V_per_m2": -9.19, "asymmetry": 0.93, "isotope": "17O", "quadrupole_coupling_size_MHz": 5.69, "highest_NQR_line_MHz": 1.52}, "O3": {"Vzz_1e21_V_per_m2": 10.8, "asymmetry": 0.08, "isotope": "17O", "quadrupole_coupling_size_MHz": 6.69, "highest_NQR_line_MHz": 2.0}, "O4": {"Vzz_1e21_V_per_m2": 9.83, "asymmetry": 0.93, "isotope": "17O", "quadrupole_coupling_size_MHz": 6.08, "highest_NQR_line_MHz": 1.63}, "O5": {"Vzz_1e21_V_per_m2": 13.7, "asymmetry": 0.49, "isotope": "17O", "quadrupole_coupling_size_MHz": 8.46, "highest_NQR_line_MHz": 2.43}, "O6": {"Vzz_1e21_V_per_m2": 10.7, "asymmetry": 0.09, "isotope": "17O", "quadrupole_coupling_size_MHz": 6.64, "highest_NQR_line_MHz": 1.99}, "O7": {"Vzz_1e21_V_per_m2": 10.4, "asymmetry": 0.16, "isotope": "17O", "quadrupole_coupling_size_MHz": 6.42, "highest_NQR_line_MHz": 1.92}}}, "ground_state": {"method": "r²SCAN+U", "program": "dft", "energy_above_hull_meV_per_atom": 0, "magnetic_order": "antiferromagnetic", "kind_of_order_is_decided_in_this_method": false}, "notes_on_the_results": {"notes": ["By Löwdin's projections, Cu's d orbitals hold 9.26 electrons, and dxy + dx²−y² − (dxz + dyz)/2 − dz² is −0.66, with z along the axis of Vzz. These counts move charge from anions to cations, so they compare only between sites with like neighbours, and to about 0.03 electron. A positive imbalance makes Vzz more positive, but uneven p orbitals, which aren't counted, often outweigh it.", "Where the asymmetry is near 1, Vzz's sign and axis say little.", "The remaining notes are on the crystal's structure and ground state.", "The magnetic order is undecided, since the lowest states are too close to rank with confidence.", "The gap depends on the order: in r²SCAN+U and on the same k-points, another state, with a net moment of 1.0 μB per formula unit, has a gap that is 0.11 eV narrower.", "The electrons with a U may settle in several states, and this is the lowest that a search found in this cell."]}, "run_times": {"this_property": ["r²SCAN+U single point with electric field gradients (42 atoms, 80 k-points, spin-polarised): 68 s on 16 vCPUs (AMD EPYC).", "r²SCAN+U single point (42 atoms, 80 k-points, spin-polarised): 2.3 min on 16 vCPUs (Intel Xeon).", "Together these used 55 vCPU-minutes."]}}